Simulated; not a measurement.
{"formula": "Y6MoO12", "space_group": "R-3", "property": "point defect", "of": {"defect": "interstitial Mo"}, "method": {"name": "r²SCAN supercell at one k-point, searched from several starting structures in PBEsol, relaxed in VASP, given its energies by single points in our DFT code, corrected for its size, and set against HSE06's band edges, with VASP's changes of energy in a larger supercell of 152 atoms", "program": "VASP 6.6.1 for the supercells' structures, with our DFT code for their energies, our DFT code for the band edges and the permittivity, our DFT code for the search for higher spins, and pydefect 0.10.1 for the correction", "known_error": "This sort of defect wasn't checked systematically, but donors' levels deeper than 0.1 eV were 0.4 eV from measured ones on average, and anion vacancies' 0.6 eV; formation energies were 0.5 eV off for Schottky and Frenkel pairs, nearly all in halides, and a like calculation of neutral oxygen vacancies was 0.8 eV off; those tests had no larger supercell. All those tests but the oxygen vacancies' had VASP's energies for the supercells, and not our DFT code's. For those energies the cells weren't relaxed again in our DFT code, which would usually change the energies only slightly. A capture's relaxation and emission peak are more sensitive to that."}, "notes": ["Charges from +6 to +2 were calculated, in a supercell of 76 atoms whose images lie 9.8 Å apart. There, at one mean-value k-point, away from Γ, VASP relaxed 29 defect structures with PBEsol, and then, with r²SCAN, the best at each charge that the defect held. A relaxation stops, often at its first step in the second functional, once it is predicted to gain under 4 meV more in the first or 8 meV in the second, and that gain is counted. One that runs out of steps may have up to 50 meV left. The size correction (after Kumagai and Oba) uses a static permittivity of 18 to 32 by axis.", "The remaining notes are on the crystal's structure and ground state.", "The gap in r²SCAN is typically 20 to 30% too narrow, by our tests."], "caution": "Some of these results are doubtful; see the notes after them.", "structure": {"cell": {"a": 9.75, "c": 9.326}, "sites": [["Y", "18f", 0.0424, 0.2551, 0.6439], ["Mo", "3a", 0, 0, 0], ["O", "18f", 0.032, 0.2235, 0.4003], ["O", "18f", 0.038, 0.1828, 0.8879]], "relaxed_in": "r²SCAN", "starting_structure": "a calculated one from the Materials Cloud three-dimensional crystals database, as copied in the data set Massive Atomic Diversity"}, "values": {"host_band_gap_eV": 3.64, "stable_charges": [6, 5, 4, 3, 2, 1], "further_charges_may_be_stable": true, "transition_levels": [{"charges": "+6/+5", "above_valence_band_eV": 1.8, "below_conduction_band_eV": 1.84}, {"charges": "+5/+4", "above_valence_band_eV": 2.32, "below_conduction_band_eV": 1.32}, {"charges": "+4/+3", "above_valence_band_eV": 2.51, "below_conduction_band_eV": 1.13}, {"charges": "+3/+2", "above_valence_band_eV": 2.7, "below_conduction_band_eV": 0.95}, {"charges": "+2/+1", "above_valence_band_eV": null, "below_conduction_band_eV": null}], "formation_energy_with_fermi_level_at_valence_band_top_eV": {"+6": -11.97, "+5": -10.17, "+4": -7.85, "+3": -5.34, "+2": -2.64, "+1": null}, "formation_energy_with_fermi_level_in_mid_gap_eV": -1.06, "growth_for_these_energies": {"favours_the_defect": "most", "chemical_potentials_from_elements_at_0_K_eV": {"Mo": -1.91}, "in_equilibrium_with": ["solid Y₂O₃ from the Materials Project", "solid Y₅Mo₂O₁₂ from the Materials Project"]}, "opposite_growth": {"chemical_potentials_from_elements_at_0_K_eV": {"Mo": -6.25}, "in_equilibrium_with": ["O₂ gas at 1000 K and 1 bar", "solid Y₂O₃ from the Materials Project"], "adds_to_formation_energy_eV": 4.34}, "unpaired_electrons": {"+6": 0, "+5": 1, "+4": 0, "+3": 1, "+2": 2}}, "ground_state": {"method": "r²SCAN", "program": "our DFT code", "energy_above_hull_meV_per_atom": 0, "magnetic_order": "none"}, "notes_on_the_results": {"notes": ["Aligned by the mean electrostatic potential, HSE06's valence-band top lies 0.75 eV below r²SCAN's, and its conduction-band bottom 0.26 eV above r²SCAN's, whose gap is 2.64 eV with the supercell's settings. Unless it is said below, a deep level stays put while those edges move, so its depth changes by that edge's shift.", "The formation energies and levels are from single points in our DFT code with r²SCAN, at the same k-point, on the structures that VASP relaxed: the perfect cell's and the defect's at charges of +6, +5, +4, +3 and +2. The elements' energies are our DFT code's too, as the chemical potentials are. The structures, the spins, the orbitals that decide which states count, the band masses, the changes in the larger supercell and the relaxation that follows a capture are VASP's. So are r²SCAN's own gap and band edges above, and the energy by which the perfect crystal traps a carrier, which therefore compares only roughly with the energies here.", "With r²SCAN, VASP also relaxed the states that are stable or nearly so in a larger supercell, of 152 atoms whose images lie 12.9 Å apart, and corrected them likewise. That changed their energies by −1.42 eV at +6, −1.11 eV at +5, −0.24 eV at +4, −0.14 eV at +3 and −0.07 eV at +2. The results include those changes, while the structures, the relaxation that follows a capture and any other state's energy are the first cell's. Counting from the valence-band top, the first cell alone gave (+6/+4) at 1.47 eV; (+4/+3) at 2.41 eV; (+3/+2) at 2.63 eV; (+2/+1) not settled; (+1/0) not settled. A still larger cell might move (+6/+5), (+5/+4) and the formation energy by up to as much again, either way.", "The level (+2/+1) isn't given: a further electron may well be held like the one before it, but this method can't show how deeply. It isn't known whether the defect can turn negative.", "At a charge of +4, it has 6 O at 1.98 Å. At a charge of +3, with one unpaired electron and 76% of the atoms' spin on one Mo, it has 6 O at 1.99 to 2.08 Å. At a charge of +5, with one unpaired electron and 77% of the atoms' spin on one Mo, it has 6 O at 1.90 to 2.02 Å. At a charge of +2, with two unpaired electrons and 76% of the atoms' spin on one Mo, it has 6 O at 2.10 to 2.14 Å and 1 Mo at 2.44 Å. At a charge of +6, it has 6 O at 1.92 Å.", "From its element at 0 K, whatever else that would form, it costs 1.91 eV less.", "Where a closed shell's last filled and first empty orbitals lay close in energy and were at least partly localised, our DFT code relaxed it in r²SCAN both without spin and as a triplet, in the first supercell. For the charge of +2, where they lay 0.18 eV apart, the triplet was then relaxed in VASP too, and there it lies 0.61 eV lower than the closed shell, and so takes its place. The spins' order may differ in the larger supercell, where they weren't compared. No state with opposed spins and no net moment was sought.", "No figures are given for its capture of an electron at a charge of +6, since the larger supercell changed the energies of the two charges very unequally, but the atoms' relaxation between them was calculated only in the smaller one.", "Where Mo has a partly filled d or f shell, its levels are less sure, since r²SCAN misplaces such a shell. At a charge of +6 the correction for the cell's size is 4.1 eV. It takes the charge as a point, and hasn't been tested here at so high a charge, so what rests on that state is less sure than usual.", "Whether a charge more negative than +1 is stable isn't known, since that turns on an energy that this method can't give.", "These numbers aren't settled, and are only for information. With the Fermi level at the valence-band top, the formation energy came out at 0.82 eV or less at a charge of +1 and 4.38 eV or less at 0. A bound isn't a run's energy, but that of the next charge with a weakly bound carrier added.", "O₂ is taken as no richer than at 1000 K and 1 bar, and all else is at 0 K. With the Fermi level less than 2.03 eV above the valence-band top its energy is below zero, so it would form until it had pushed the Fermi level back.", "The size correction reaches 4.1 eV in the first supercell, so the energy at a charge of +6, +5 and +4 is less sure. The charges +4 and +3 are stable by 0.10 eV at most, which is within this method's error, so they may not all be stable. Each charge's spin was chosen at a k-point that splits degenerate levels, and in PBEsol unless another came close there or a triplet was run as above, so a higher one may be the true one. Only its likeliest places were calculated, so a lower one may have been missed. Only the nearest neighbours are listed, so longer bonds may be left out. In such a compound of Mo, HSE06's gap may be too wide as well as too narrow, and the levels' depths err with it. The edges' error also passes into the formation energies of charged states, and of those with a shallow or localised carrier."]}, "run_times": {"this_property": ["Our DFT code, r²SCAN single point, 7 runs: from 7 s (19 atoms, 54 k-points) to 42 s (77 atoms, 1 k-point, spin-polarised, charged cell) on 4 vCPUs (Intel Xeon), summing to 3.4 min.", "Our DFT code, HSE06 single point with band energies (19 atoms, 54 k-points, bands at 5 k-points): 1.8 min on 16 vCPUs (AMD EPYC).", "Our DFT code, r²SCAN single point with band energies (19 atoms, 100 k-points, bands at 4 k-points): 10 s on 4 vCPUs (Intel Xeon Platinum 8488C).", "Our DFT code, r²SCAN DFPT Γ-point phonons, permittivity and Born charges with their ground state (19 atoms, 81 k-points, further k-points of its own for the field's response): 40 s on 16 vCPUs (AMD EPYC).", "pydefect, finite-size charge corrections, 43 runs: 2 to 4 s each on 4 vCPUs, summing to 1.9 min.", "Our DFT code, r²SCAN relaxation of a supercell's atoms, to compare its spins, 2 runs (77 atoms, 1 k-point): 2.2 min (2 steps) and 11 min (spin-polarised, 6 steps) on 4 vCPUs (Intel Xeon).", "Its runs, timed or not, include those on the perfect crystal, and any on an element, but not those behind its hull of competing phases."]}}